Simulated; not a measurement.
{"formula": "LuAlO3", "space_group": "I4/mcm", "property": "band gap under pressure", "method": {"name": "r²SCAN, from cells of slightly less and more volume with the shape and atoms relaxed, at 0 K", "program": "dft", "known_error": "In our tests of r²SCAN on nine mostly stiff crystals without moments, the gap's dE/d ln V was on average 1.0 eV from the measured one and its dE/dP 7 meV per GPa, though a soft crystal's error per GPa can be many times that."}, "notes": ["The remaining notes are on the crystal's structure and ground state.", "The gap in r²SCAN is typically 20 to 30% too narrow, by our tests."], "caution": "Some of these results are doubtful; see the notes after them.", "values": {"gap_slope_with_pressure_meV_per_GPa": null, "gap_slope_with_log_volume_eV": null, "least_direct_gap_slope_with_log_volume_eV": 0.92, "hydrostatic_bulk_modulus_GPa": 219}, "structure": {"cell": {"a": 5.162, "c": 7.357}, "sites": [["Lu", "4b", 0, 0.5, 0.25], ["Al", "4c", 0, 0, 0], ["O", "4a", 0, 0, 0.25], ["O", "8h", 0.1855, 0.6855, 0]], "relaxed_in": "r²SCAN", "starting_structure": "a guess, made by putting other elements into another crystal's structure, and relaxing or resizing it with learned potentials"}, "ground_state": {"method": "r²SCAN", "program": "dft", "energy_above_hull_meV_per_atom": 100, "band_gap_eV": 4.55, "magnetic_order": "none"}, "notes_on_the_results": {"notes": ["With 2% less and more volume (steps of 0.02 in ln V), and the shape and atoms relaxed, the pressure changes by +4.56 and −4.18 GPa, which is a bulk modulus of 219 GPa. Each 1% of volume changes a by 0.41% and c by 0.19%.", "The r²SCAN gap changes by −19 meV when squeezed and by +5 meV when stretched. Those make no single slope, as the top of the valence bands moves to another k-point when stretched. The squeezed side alone gives a dE/d ln V of 0.96 eV and the stretched side 0.24, and neither counts as a result.", "The least direct gap changes by −20 meV when squeezed and by +17 meV when stretched, so its dE/d ln V is 0.92 eV and its dE/dP is −4.2 meV per GPa.", "A small strain leads to a lower energy, so the structure may be unstable, and these results are for it with its symmetry kept.", "A slope of under 1 eV in the volume is within the method's error, so even its sign is unsure.", "The remaining notes are on the crystal's structure and ground state.", "Another structure of this formula, one from the Materials Project in space group Pnma, lies 92 meV per atom below the crystal."]}, "run_times": {"this_property": ["r²SCAN relaxation in a fixed cell, 5 runs (10 atoms, 7×7×7 k-mesh): from 12 s (1 step) to 14 s (3 steps) on 4 vCPUs (AMD EPYC), summing to 63 s.", "r²SCAN single point with band energies, 3 runs (10 atoms, 5×5×5 k-mesh): from 8 s (bands at 42 k-points) to 8 s (bands at 43 k-points) on 4 vCPUs (AMD EPYC), summing to 24 s.", "Together these used 5.8 vCPU-minutes."]}}